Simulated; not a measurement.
{"formula": "BaMg2Ru2O7", "space_group": "I4/mmm", "property": "Bader charges", "method": {"name": "r²SCAN, with Bader's analysis of the density", "program": "our DFT code", "known_error": "In our tests on over 100 crystals, our DFT code's and VASP's mean charges of an element differed by 0.01 e in the median, and by about 0.3 e at most, in perchlorates, where our DFT code's match a calculation with all the electrons."}, "notes": ["Sites are numbered by element in the order of the structure's list, and are given only where an element's atoms differ by 0.05 e or more.", "A Bader charge is not an oxidation state: in a salt it's usually smaller, and in an alloy it also counts how the atoms share the space.", "Our own script averages the atoms' charges, and gives any maximum of the density on a bond between two like atoms of a non-metal or metalloid to those atoms.", "Electrons between the atoms, as in an electride, count as an atom's unless the density has a maximum there.", "The remaining notes are on the crystal's structure and ground state.", "Without a U, r²SCAN can turn an insulating oxide or halide with moments into a metal.", "r²SCAN can give a metal moments that are too large, or that the real one lacks, and can choose the wrong order."], "caution": "The crystal's structure or ground state is in some doubt; see the notes after the results.", "values": {"mean_charges_e": {"Ba": 1.6, "Mg": 1.75, "Ru": 1.81, "O": -1.25}, "charges_of_unlike_sites_e": {"O1": -1.12, "O2": -1.46, "O3": -1.17}, "mean_basin_volumes_Å3": {"Ba": 21.0, "Mg": 4.4, "Ru": 10.6, "O": 12.3}}, "structure": {"cell": {"a": 4.04, "c": 16.833}, "sites": [["Ba", "2a", 0, 0, 0], ["Mg", "4d", 0, 0.5, 0.25], ["Ru", "4e", 0, 0, 0.3845], ["O", "2b", 0, 0, 0.5], ["O", "4e", 0, 0, 0.2654], ["O", "8g", 0, 0.5, 0.1229]], "relaxed_in": "r²SCAN", "starting_structure": "a calculated one from the Alexandria database"}, "ground_state": {"method": "r²SCAN", "program": "our DFT code", "energy_above_hull_meV_per_atom": 68, "magnetic_order": "antiferromagnetic", "kind_of_order_is_decided_in_this_method": false}, "notes_on_the_results": {"notes": ["The remaining notes are on the crystal's structure and ground state.", "The magnetic order is undecided, since the lowest states are too close to rank with confidence.", "The ground state leaves out spin–orbit coupling, which is strong on Ru, and can change or remove the moments, and with them the order and any gap."]}, "run_times": {"this_property": ["Our DFT code, r²SCAN single point with Bader charges (24 atoms, 288 k-points, spin-polarised): 70 s on 16 vCPUs (Intel Xeon)."]}}